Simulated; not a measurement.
{"formula": "RuBr2Cl", "space_group": "Amm2", "property": "magnetocrystalline anisotropy and orbital moments", "method": {"name": "r²SCAN with spin–orbit coupling, by second variation with a local stand-in for r²SCAN's exchange–correlation kernel in the spins' response", "program": "dft", "known_error": "On 20 ferromagnetic metals in our tests, given their measured structures and orders, it had the measured easy direction for 15 and the anisotropy constant within a factor of two for 10, but another order can reverse its sign."}, "notes": ["These values belong to the calculated collinear order, which may well not be the real one, and another order would have others.", "The finest k-mesh has 1,728 points, with 116 empty bands and a smearing of 0.1 eV.", "An element's sites are numbered as they come in the structure.", "The remaining notes are on the crystal's structure and ground state.", "Without a U, r²SCAN+rVV10 can turn an insulating oxide or halide with moments into a metal.", "r²SCAN+rVV10 can give a metal moments that are too large, or that the real one lacks, and can choose the wrong order."], "values": {"anisotropy_constant_MJ_per_m3": null}, "structure": {"cell": {"a": 5.745, "b": 10.904, "c": 6.371}, "sites": [["Ru", "4c", 0.2525, 0, 0], ["Br", "2a", 0, 0, 0.3189], ["Br", "2b", 0.5, 0, 0.6785], ["Br", "4d", 0, 0.161, 0.8452], ["Cl", "4e", 0.5, 0.1507, 0.1478]], "relaxed_in": "r²SCAN+rVV10", "starting_structure": "a calculated one from the Open Quantum Materials Database"}, "ground_state": {"method": "r²SCAN+rVV10", "program": "dft", "energy_above_hull_meV_per_atom": 7, "magnetic_order": "ferromagnetic"}, "notes_on_the_results": {"notes": ["None of the figures below is given as a value, since it is an oxide or a halide that comes out as a metal, which is often false and then spoils the anisotropy.", "Spin–orbit coupling is added to the collinear state by second variation. In r²SCAN the spin moments within atomic spheres are Ru 0.17 μB.", "The easiest direction comes out as a. Spins along b cost 0.47 meV per magnetic atom more, and along c, the hardest, 0.48. The barrier between the first two is K = 0.75 MJ/m³, to within about 0.08 from the k-points and their smearing.", "Orbital moments within atomic spheres, in second variation, with the spins along a and then along b, and positive where parallel to the atom's spin: Ru 0.078 and 0.008; Br1 0.004 and 0.000; Br2 0.003 and 0.000; Br3 0.005 and 0.003; Cl 0.002 and 0.000 μB."]}, "run_times": {"this_property": ["r²SCAN single point with force-theorem magnetic anisotropy, 2 runs (8 atoms, 216 k-points, spin-polarised): 62 s and 5.1 min (1,728-point k-mesh for the non-self-consistent bands) on 16 vCPUs (Intel Xeon).", "pymatgen, Ewald sums of magnetic dipoles: 1 s on 4 vCPUs (AMD EPYC).", "Together these used 99 vCPU-minutes."]}}